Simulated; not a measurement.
{"material": "amorphous SiO₂/largely crystalline HfO₂ with an oxide layer of 50% Dy and 50% La, at 3.6×10¹⁴ cations/cm²", "family": "thinner and thicker dipole layers between amorphous silica and largely crystalline hafnia", "design": {"dopant": "La", "codopant": "Dy", "share": 50, "cations": 4}, "added_cations_1e14_per_cm2": {"Dy": 1.81, "La": 1.81}, "method": "Learned potentials made this structure. NEP89 quenched the two films, and PET-MAD relaxed them, and then, with every mass set to 25 u, melted the middle of the stack at 5000 K, held it at 3200 K for 4.5 ps, cooled it to 1400 K in 9 ps and then to 100 K, and relaxed it. r²SCAN in our DFT code at 500 eV (PAW, Γ point, dipole correction) then relaxed it for up to 12 steps, towards 0.12 eV/Å. Atoms tagged 0 stayed where the potentials put them, and those tagged 2 moved as one body. The undoped stacks' and crystalline oxides' values were calculated beforehand in our DFT code, with the same PAW files. A threshold shift is the vacuum step of a blank, which is the same stack with a layer of HfO₂, less this stack's. The learned potential is poor for open 4f shells, so it melted Y in place of Dy, and only the DFT relaxation tells the two apart. There Dy is trivalent, with its 4f electrons held in the core, so their levels are left out of the gap. The blank's layer has as many cations as this one. What HSE06 adds to the blank is taken from a blank with eight. No cell was tested for whether bonds still join the silica to the hafnia.", "check_against_measurements": {"summary": "At these doses this method failed its check, on La, Al and Y. With 4 cations their shifts from the blank were 0.165 V off (root mean square), where predicting no shift gives 0.166, and with 12 they were 0.37 V off, against 0.29. From the stack with no layer, which wasn't the check's zero, they were 0.05 and 0.20 V off. At both doses the three came out in the measured order, and differences between them were 0.04 and 0.31 V off, against 0.26 and 0.47 for predicting none. The measured values were interpolated or scaled from other doses. The other elements, and the gap, thickness and energy, are unchecked.", "properties": {}}, "limits": "There is no silicon channel, gate metal or fixed charge, and the layer was put at the interface by hand. The potentials have no explicit long-range electrostatics. PET-MAD's energies favour large dipoles more than r²SCAN's do, so it probably exaggerates differences between layers. The slab's free faces can set its gap. The melt's height is fixed by an assumed volume for each oxide, which the added thickness mostly repeats.", "caution": "Some of these results are doubtful; see the notes after them.", "zero_of_the_shifts": "The blank only adds HfO₂ to HfO₂, which should shift nothing, yet its vacuum step lies 0.21 ± 0.05 V from that of the stack with no layer, for an unknown cause. So the zero of these shifts is unsure by about that much, and those from the blank were mostly more negative than the measured ones.", "cells": 128, "threshold_shift_V": {"mean": -0.312, "standard_error": 0.072}, "added_thickness_angstrom": {"mean": 1.433, "standard_error": 0.025}, "slab_gap_r2SCAN_plus_HSE06_opening_eV": {"mean": 5.073, "standard_error": 0.048}, "energy_per_cation_from_crystalline_oxide_eV": {"mean": -0.435, "standard_error": 0.068}, "single_cells_shifts_V": [0.04, -0.54, 1.26, 0.23, -0.75, 0.59, 0.03, 1.24, -0.18, -0.52, 0.84, -0.63, -2.55, -1.71, -1.59, -1.14, 1.03, -0.9, 1.09, -0.49, -0.29, -0.72, -1.79, -0.76, 0.9, -0.09, 0.3, -0.55, -0.26, -0.34, -0.52, 0.78, -0.37, -0.97, -0.38, -0.94, -0.7, 0.81, -0.35, -0.78, 0.75, -0.93, -0.61, -0.49, -1.25, -0.52, 0.57, 0.56, -0.63, -0.17, -0.81, -1.75, -0.27, -0.5, 0.46, 0.04, -1.7, -0.88, 0.62, -0.39, 0.15, 0.79, -0.73, -0.11, -0.64, -0.47, -1.09, -0.85, 0.33, -1.37, -1.12, 0.43, 0.89, 0.19, 0.72, -0.67, 0.58, -0.32, 0.01, -0.21, 1.54, 0.8, 0.48, -0.14, 0.08, -0.53, -1.95, -0.13, -0.83, -0.62, 0.98, -0.69, -0.04, 0.25, -1.49, -0.17, -0.64, -2.15, -0.56, -0.79, 0.06, -0.23, -0.18, 0.17, -0.35, -0.51, 0.42, -0.75, 0.84, -1.41, 0.37, -0.04, -0.0, -1.34, -2.83, -0.42, -1.22, 0.26, 0.78, -1.01, -0.28, -0.15, -0.6, -0.07, -1.78, -0.44, 0.83, -0.37], "report": "Means over 128 cells, each ± its standard error. Learned potentials melted, quenched and relaxed them, and r²SCAN relaxed their middles further.\nThreshold shift from the blank: −0.31 ± 0.07 V. Single cells scatter by 0.81 V, with quartiles of −0.75, −0.35 and +0.24 V.\nThat is a dipole of −0.23 ± 0.05 D for each added cation, counted positive where the hafnia's side is positive.\nFrom the stack with no layer, the shift would be −0.10 ± 0.08 V. At this dose that zero came nearer the measurements, on the three elements that were compared.\nFormal ionic charges on the same atoms, with no electronic screening, would give −0.20 ± 0.30 V from the blank.\nIn 4 of the cells, HSE06 at fixed atoms moves the shift by +0.02 ± 0.02 V. That isn't included.\nMeasured with Dy alone, in other stacks: about −0.25 V from a 1 nm cap, of which an unknown share reached the interface (Van Elshocht et al., Journal of Vacuum Science and Technology B 27, 209, 2009).\nMeasured with La alone, in other stacks: −55 mV for each 10¹⁴/cm² (Suarez-Segovia et al., IEEE Electron Device Letters), and −0.35 V from a cap of unknown dose (Sato et al., VLSI Symposium 2008).\nDy: effective coordination number 5.1, with Dy–O bonds of 2.25 Å. Of its oxygens, 47% also bind Si and 65% Hf. Its depths have a standard deviation of 1.6 Å.\nLa: effective coordination number 4.9, with La–O bonds of 2.40 Å. Of its oxygens, 48% also bind Si and 64% Hf. Its depths have a standard deviation of 1.6 Å.\nAgainst the stack with no layer, Si–O–Si bridges change by −1.4 ± 0.2 a cell, and oxygens on just one Si by +2.8 ± 0.4. Against the blank, whose HfO₂ itself opens about two bridges, they change by +0.2 ± 0.2 and −0.3 ± 0.4.\nThickness added to the stack with no layer: +1.43 ± 0.03 Å. The melt was held 1.43 Å taller, by an assumed 39.4 Å³ for each added cation with its oxygen, so this thickness mostly repeats an input.\nGap of the whole slab: 5.07 ± 0.05 eV, against 5.13 in the blank. It is r²SCAN's mean of 4.00 eV, plus the 1.08 eV that HSE06 adds in 4 of the cells.\nIn r²SCAN the highest filled state lies 94% on O, with 33% in the two unmelted outer layers. In r²SCAN the lowest empty state lies 44% on Hf, 43% on O, 8% on La, with 60% in the two unmelted outer layers. A state's shares are as our DFT code divides it among the atoms, and another division would give other shares.\nEnergy to take in a cation from Dy₂O₃ (space group 206, relaxed in r²SCAN in VASP) and La₂O₃ (space group 164, relaxed in r²SCAN in VASP): −0.43 ± 0.07 eV. It includes what the fast quench leaves in the glass.\nThe learned potential is poor for open 4f shells, so it melted Y in place of Dy, and only the DFT relaxation tells the two apart. There Dy is trivalent, with its 4f electrons held in the core, so their levels are left out of the gap.\nThe blank's layer has as many cations as this one. What HSE06 adds to the blank is taken from a blank with eight. No cell was tested for whether bonds still join the silica to the hafnia.\nr²SCAN's root mean square force on the melted atoms was 0.18 eV/Å before it relaxed them. The largest force left in a cell has a median of 0.10 eV/Å, and is at most 1.48.", "notes_on_the_results": {"known_limit": "Where our DFT code holds a lanthanide's 4f shell in the core, it uses pslibrary's PAW files with an added f projector. That projector was set by agreement with VASP, so a repeat in VASP isn't wholly independent. "}, "run_times": ["melt and quench of 2 cells with the learned potential PET-MAD, 64 runs (154 atoms): 1,974 to 5,751 s each on 4 vCPUs (AMD EPYC, Intel Xeon).", "r²SCAN relaxation in our DFT code, 128 runs (154 atoms): 101 to 719 s each on 16 vCPUs (AMD EPYC, Intel Xeon).", "HSE06 single point in our DFT code, 4 runs (154 atoms): 476 to 935 s each on 16 vCPUs (AMD EPYC, Intel Xeon)."]}